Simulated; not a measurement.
{"formula": "Hf9W4Fe", "space_group": "P6_3/mmc", "property": "a calculation that gave no result", "of": {"calculation": "a slab", "settings": {"faces": 3, "most_electrons": 2100, "hybrid_electrons": 1200, "states": true, "thickness": 12, "hybrid": false}, "face": "(1 0 -1 1)"}, "method": {"name": "a slab, for the crystal as relaxed in r²SCAN", "program": "dft"}, "notes": ["The remaining notes are on the crystal's structure and ground state.", "r²SCAN puts the magnetic metals Cr, Fe and Co too low in energy beside many of their compounds, so one that has been made can seem unstable, most of all where that element is among its competing phases.", "r²SCAN can give a metal moments that are too large, or that the real one lacks, and can choose the wrong order."], "caution": "The crystal's structure or ground state is in some doubt; see the notes after the results.", "structure": {"cell": {"a": 8.68, "c": 8.441}, "sites": [["Hf", "6h", 0.5406, 0.0812, 0.25], ["Hf", "12k", 0.201, 0.402, 0.0592], ["W", "2a", 0, 0, 0], ["W", "6h", 0.8887, 0.7774, 0.25], ["Fe", "2c", "1/3", "2/3", 0.25]], "relaxed_in": "r²SCAN", "starting_structure": "a calculated one from the Materials Project"}, "ground_state": {"method": "r²SCAN", "program": "dft", "energy_above_hull_meV_per_atom": 45, "magnetic_order": "antiferromagnetic", "kind_of_order_is_decided_in_this_method": false}, "notes_on_the_results": {"notes": ["The slab of (1 0 -1 1) gave no values. A run needed more time or memory than it was given.", "The remaining notes are on the crystal's structure and ground state.", "The magnetic order is undecided, since the lowest states are too close to rank with confidence."]}, "run_times": {"this_calculation": ["The learned potential PET-OMat, first guess at the structure, which DFT may not use (56 atoms): 12 s on 4 vCPUs (AMD EPYC).", "The learned potential PET-OMat, screening and relaxations of candidate slabs (at most 96 atoms, 1 face): 55 s on 16 vCPUs (Intel Xeon).", "r²SCAN relaxation in a fixed cell (56 atoms, 15 k-points, spin-polarised, cell with vacuum, 10 steps): 60 min on 16 vCPUs (Intel Xeon).", "r²SCAN single point, out of memory (56 atoms, 294 k-points, spin-polarised): 84 s on 16 vCPUs (Intel Xeon).", "Together these used 17 vCPU-hours."]}}